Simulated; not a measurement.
{"series": "Permittivity and gap: anatase TiO₂ with 2 M for Ti and 4 Sb for Ti in 12 formula units, in the lowest arrangement found, stress-free", "what_changes": "M", "about": "These values are gathered from the members' own records, and the series may have further members that aren't given here. A pair of members is compared in the methods that have both. The methods disagree on it if two put it in opposite orders, each by more than any stated margin, and it's otherwise too close to tell if one is within that margin. Signs are counted likewise. A percentage is null where the mean size is within the margin. Agreement between methods doesn't show that they're right.", "quantities": [{"quantity": "1000 over the mean static permittivity", "methods_and_checks": ["DFT in VASP at 0 K, in small ordered cells, from structures that the learned potential PET-MAD proposed. Each functional has its own relaxations. A ferroelectric cell's permittivity is that of one frozen domain. So a dopant or strain that makes it more polar can lower it here, and yet raise it at room temperature, by bringing the Curie point nearer. No such permittivity has a check against measurements. Of the checks against measurements that bear on such cells, r²SCAN+rVV10 passed 1 and missed 3, as the members' records say. It missed the check of changes with doping and alloying. A doped cell is one arrangement in one shape of cell, either of which can decide the sign of a change."], "members": [{"member": "Mg", "note": "As the cell repeats, its added Mg and Sb atoms form endless sheets of sites under 4 Å apart.", "r²SCAN+rVV10": 46.6, "PBEsol": 42.2, "LDA": 49.2}, {"member": "Zn", "note": "As the cell repeats, its added Zn and Sb atoms form an endless network of sites under 4 Å apart. By formal charges, its ions' shifts give a polarisation in µC/cm² of 2.1 in r²SCAN+rVV10, 2 in PBEsol and 2.1 in the LDA.", "r²SCAN+rVV10": 44.3, "PBEsol": 40.0, "LDA": 47.1}], "agreement": {"margin": 0.5, "all methods": {"on_each_member's_sign": {"agree": 2, "disagree": 0}, "on_each_pair's_order": {"agree": 1, "disagree": 0}}, "PBEsol against r²SCAN+rVV10": {"on_each_member's_sign": {"agree": 2, "disagree": 0}, "on_each_pair's_order": {"agree": 1, "disagree": 0}, "mean_difference": -4.35, "mean_absolute_difference_as_percent_of_the_mean_size": 9.6, "mean_absolute_difference_in_changes_between_members_as_percent_of_their_mean_size": 4.3}, "LDA against r²SCAN+rVV10": {"on_each_member's_sign": {"agree": 2, "disagree": 0}, "on_each_pair's_order": {"agree": 1, "disagree": 0}, "mean_difference": 2.7, "mean_absolute_difference_as_percent_of_the_mean_size": 5.9, "mean_absolute_difference_in_changes_between_members_as_percent_of_their_mean_size": 8.7}}}, {"quantity": "the permittivity between fields of ±1 MV/cm along the most polarisable axis", "methods_and_checks": ["DFT in VASP at 0 K, in small ordered cells, from structures that the learned potential PET-MAD proposed. Each functional has its own relaxations. Of the checks against measurements that bear on such cells, r²SCAN+rVV10 passed none and missed 1, as the members' records say. A doped cell is one arrangement in one shape of cell, either of which can decide the sign of a change."], "members": [{"member": "Mg", "note": "As the cell repeats, its added Mg and Sb atoms form endless sheets of sites under 4 Å apart.", "r²SCAN+rVV10": 30.8, "PBEsol": 35.2, "LDA": 28.0}, {"member": "Zn", "note": "As the cell repeats, its added Zn and Sb atoms form an endless network of sites under 4 Å apart.", "r²SCAN+rVV10": 32.0, "PBEsol": 37.0, "LDA": 28.9}], "agreement": {"margin": 0.9, "all methods": {"on_each_member's_sign": {"agree": 2, "disagree": 0}, "on_each_pair's_order": {"agree": 0, "disagree": 0, "too_close_to_tell": 1}}, "PBEsol against r²SCAN+rVV10": {"on_each_member's_sign": {"agree": 2, "disagree": 0}, "on_each_pair's_order": {"agree": 1, "disagree": 0}, "mean_difference": 4.7, "mean_absolute_difference_as_percent_of_the_mean_size": 15.0, "mean_absolute_difference_in_changes_between_members_as_percent_of_their_mean_size": 50.0}, "LDA against r²SCAN+rVV10": {"on_each_member's_sign": {"agree": 2, "disagree": 0}, "on_each_pair's_order": {"agree": 0, "disagree": 0, "too_close_to_tell": 1}, "mean_difference": -2.95, "mean_absolute_difference_as_percent_of_the_mean_size": 9.4, "mean_absolute_difference_in_changes_between_members_as_percent_of_their_mean_size": 25.0}}}, {"quantity": "the gap, in eV", "methods_and_checks": ["DFT in VASP at 0 K, in small ordered cells, from structures that the learned potential PET-MAD proposed. Each functional has its own relaxations, but for the hybrids and any G₀W₀, which are on the r²SCAN+rVV10 structures. Of the checks against measurements that bear on such cells, HSE06 passed 1 and missed none, as the members' records say. A doped cell is one arrangement in one shape of cell, either of which can decide the sign of a change."], "members": [{"member": "Mg", "note": "As the cell repeats, its added Mg and Sb atoms form endless sheets of sites under 4 Å apart.", "r²SCAN+rVV10": 3.38, "PBEsol": 2.97, "LDA": 2.98, "HSE06": 4.64, "dielectric-dependent hybrid": 4.95}, {"member": "Zn", "note": "As the cell repeats, its added Zn and Sb atoms form an endless network of sites under 4 Å apart.", "r²SCAN+rVV10": 3.26, "PBEsol": 2.79, "LDA": 2.85, "HSE06": 4.56, "dielectric-dependent hybrid": 4.76}], "agreement": {"margin": 0.02, "all methods": {"on_each_member's_sign": {"agree": 2, "disagree": 0}, "on_each_pair's_order": {"agree": 1, "disagree": 0}}, "PBEsol against r²SCAN+rVV10": {"on_each_member's_sign": {"agree": 2, "disagree": 0}, "on_each_pair's_order": {"agree": 1, "disagree": 0}, "mean_difference": -0.44, "mean_absolute_difference_as_percent_of_the_mean_size": 13.3, "mean_absolute_difference_in_changes_between_members_as_percent_of_their_mean_size": 50.0}, "LDA against r²SCAN+rVV10": {"on_each_member's_sign": {"agree": 2, "disagree": 0}, "on_each_pair's_order": {"agree": 1, "disagree": 0}, "mean_difference": -0.405, "mean_absolute_difference_as_percent_of_the_mean_size": 12.2, "mean_absolute_difference_in_changes_between_members_as_percent_of_their_mean_size": 8.3}, "HSE06 against r²SCAN+rVV10": {"on_each_member's_sign": {"agree": 2, "disagree": 0}, "on_each_pair's_order": {"agree": 1, "disagree": 0}, "mean_difference": 1.28, "mean_absolute_difference_as_percent_of_the_mean_size": 38.6, "mean_absolute_difference_in_changes_between_members_as_percent_of_their_mean_size": 33.3}, "dielectric-dependent hybrid against r²SCAN+rVV10": {"on_each_member's_sign": {"agree": 2, "disagree": 0}, "on_each_pair's_order": {"agree": 1, "disagree": 0}, "mean_difference": 1.54, "mean_absolute_difference_as_percent_of_the_mean_size": 46.2, "mean_absolute_difference_in_changes_between_members_as_percent_of_their_mean_size": 58.3}}}]}